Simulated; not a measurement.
{"formula": "TbNi2B2C", "space_group": "I4/mmm", "property": "electric field gradients and quadrupole couplings", "method": {"name": "r²SCAN", "program": "our DFT code", "known_error": "In our tests on 74 crystals, 83 quadrupole couplings of various elements lay typically 10% from the measured ones, and within 25% four times in five, though small ones can be far off."}, "notes": ["The gradients are for atoms at rest. Vzz is the tensor's principal value of largest size. A coupling is the size of eQVzz/h, for the isotope's tabulated quadrupole moment Q (Stone, IAEA, INDC(NDS)-0833, 2021).", "The gradient at Ni is less sure than the known error says. In our repeats of gradients over 0.3 × 10²¹ V/m² that passed our other checks, our DFT code's and VASP's sizes differed by over a quarter at 17 of 48 sites of Ni and 12 of 44 of Ir, against 4% of all others.", "In our tests on five metals of lanthanides with 4f in the core, each relaxed in both codes, our DFT code's and VASP's gradients at atoms other than the lanthanide and Pt differed by up to a quarter, and small ones and their asymmetries by more.", "Any hyperfine field from the 4f moments of Tb is left out.", "The remaining notes are on the crystal's structure and ground state.", "Tb is calculated as trivalent, with its 4f electrons held in the core, so their moment and levels are left out. Its PAW file is pslibrary's, regenerated with an added f projector that was set by agreement with VASP."], "caution": "Some of these results are doubtful; see the notes after them.", "structure": {"cell": {"a": 3.54, "c": 10.314}, "sites": [["Tb", "2a", 0, 0, 0], ["Ni", "4d", 0, 0.5, 0.25], ["B", "4e", 0, 0, 0.3554], ["C", "2b", 0, 0, 0.5]], "relaxed_in": "r²SCAN", "starting_structure": "a measured one from the Crystallography Open Database"}, "values": {"sites": {"Tb": {"Vzz_1e21_V_per_m2": null}, "Ni": {"Vzz_1e21_V_per_m2": 2.77, "asymmetry": 0.0, "isotope": "61Ni", "quadrupole_coupling_size_MHz": 10.9, "highest_NQR_line_MHz": 5.43}, "B": {"Vzz_1e21_V_per_m2": -1.22, "asymmetry": 0.0, "Vzz_axis": "along c (towards a neighbouring C)", "isotope": "11B", "quadrupole_coupling_size_MHz": 1.19, "highest_NQR_line_MHz": 0.597}, "C": {"Vzz_1e21_V_per_m2": -1.71, "asymmetry": 0.0}}}, "ground_state": {"method": "r²SCAN", "program": "our DFT code", "energy_above_hull_meV_per_atom": 0, "magnetic_order_without_4f_moments": "none"}, "notes_on_the_results": {"notes": ["In 10²¹ V/m², Vzz comes out as +14.9 (asymmetry 0.00) at Tb. That isn't given as a value, since the 4f electrons are frozen as a round shell, which leaves out their own gradient.", "By Löwdin's projections, B's p orbital along the axis of Vzz holds 0.96 electrons, and the two across it 0.88 each on average. These counts move charge from anions to cations, so they compare only between sites with like neighbours, and to about 0.03 electron. In our tests an imbalance of under 0.2 electron followed the gradient poorly.", "At Ni and C, a coarser mesh of k-points may change the gradient by up to a quarter, or by 0.04 × 10²¹ V/m² where it is small."]}, "run_times": {"this_property": ["Our DFT code, r²SCAN single point with electric field gradients (6 atoms, 6,561 k-points): 8 s on 16 vCPUs (AMD EPYC).", "Our DFT code, r²SCAN single point with electric field gradients (6 atoms, 3,087 k-points): 15 s on 4 vCPUs (AMD EPYC).", "Our DFT code, r²SCAN single point (6 atoms, 1,600 k-points): 13 s on 4 vCPUs (AMD EPYC).", "Together these used 4.0 vCPU-minutes."]}}